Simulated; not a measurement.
{"formula": "BaCuZn2F8", "space_group": "P-1", "property": "dielectric response", "method": {"name": "r²SCAN finite displacements for the vibrations and the Born charges, by forces and Berry phases, and HSE06 perturbation theory for the electronic permittivity, at 0 K, in its magnetic order", "program": "dft", "known_error": "In our tests of this method on magnetic insulators in which HSE06 gave a value, most of them with a U, the electronic permittivity was typically 5% from the measured one (12 crystals, whose mean errors reached 10%), and the static one typically 7% (15, many measured at room temperature, whose mean errors reached 21%)."}, "notes": ["Perturbation theory here doesn't take r²SCAN with spin, so the electronic permittivity is HSE06's, on the same structure.", "The indices and the reflectance, at normal incidence, hold well below the gap and above the vibrations, and the polarisability is by Clausius and Mossotti's relation. A single permittivity is a mean over directions, and the single index and the reflectance follow from the mean electronic permittivity. The principal indices are listed lowest first, and the birefringence is their spread.", "Tensors have x along a and y in the plane of a and b, and a Born tensor is that of the atom at its site's listed position, with a row for each direction of the field. An element's sites are numbered in the structure's order.", "The listed frequencies are harmonic, at Γ and transverse, with each degenerate set given once. Stability away from Γ wasn't calculated.", "The remaining notes are on the crystal's structure and ground state.", "r²SCAN can choose the wrong magnetic order, or give one to a crystal that really has none."], "caution": "Some of these results are doubtful; see the notes after them.", "structure": {"cell": {"a": 4.589, "b": 5.078, "c": 7.572, "alpha": 85, "beta": 90.75, "gamma": 83.06}, "sites": [["Ba", "1a", 0, 0, 0], ["Cu", "1b", 0, 0, 0.5], ["Zn", "2i", 0.4651, 0.4556, 0.6868], ["F", "2i", 0.1333, 0.772, 0.324], ["F", "2i", 0.1554, 0.7554, 0.71], ["F", "2i", 0.3542, 0.2827, 0.4782], ["F", "2i", 0.4368, 0.2729, 0.9164]], "relaxed_in": "r²SCAN", "starting_structure": "a calculated one from the Alexandria database"}, "values": {"static_permittivity": 6.96, "electronic_permittivity": 2.21, "ionic_permittivity": 4.76, "refractive_index": 1.49, "principal_refractive_indices": [1.449, 1.491, 1.515], "birefringence": 0.065, "reflectance_below_the_gap": 0.038, "electronic_polarisability_Å3_per_formula_unit": 11.9, "static_permittivity_tensor": [[8.37, -0.99, -0.07], [-0.99, 6.9, 0.06], [-0.07, 0.06, 5.62]], "electronic_permittivity_tensor": [[2.16, -0.05, -0.03], [-0.05, 2.17, -0.04], [-0.03, -0.04, 2.28]], "born_charges_e": [{"site": "Ba", "mean": 2.67, "tensor": [[2.7, 0, -0.11], [0.02, 2.15, 0], [-0.14, -0.16, 3.16]]}, {"site": "Cu", "mean": 2.06, "tensor": [[1.8, -0.07, -0.01], [0.05, 2.18, -0.01], [0.02, 0.11, 2.21]]}, {"site": "Zn", "mean": 2.12, "tensor": [[2.04, -0.26, -0.16], [-0.35, 2.18, -0.19], [-0.15, -0.17, 2.14]]}, {"site": "F1", "mean": -1.11, "tensor": [[-1.01, 0.36, 0.12], [0.3, -1.04, -0.18], [0.06, -0.15, -1.28]]}, {"site": "F2", "mean": -1.12, "tensor": [[-0.91, 0.39, -0.05], [0.34, -1.21, 0.08], [-0.01, 0.03, -1.26]]}, {"site": "F3", "mean": -1.07, "tensor": [[-1.1, -0.38, 0.04], [-0.29, -1.11, 0.04], [0.03, -0.01, -1.01]]}, {"site": "F4", "mean": -1.18, "tensor": [[-1.27, -0.08, 0.11], [-0.05, -0.99, 0.25], [0.13, 0.33, -1.28]]}], "infrared_active_frequencies_cm-1": [58, 82, 114, 119, 142, 145, 170, 187, 198, 222, 245, 314, 326, 330, 390, 418, 430, 497], "permittivity_that_each_adds": [0.23, 0.61, 0.09, 0.31, 0.39, 0.59, 0.27, 0.37, 0.4, 0.45, 0.12, 0.11, 0.03, 0.27, 0.05, 0.25, 0.18, 0.04], "other_optical_frequencies_cm-1": [90, 96, 137, 152, 170, 182, 237, 240, 264, 299, 320, 376, 397, 475, 495], "highest_polar_longitudinal_frequency_cm-1": 537}, "ground_state": {"method": "r²SCAN", "program": "dft", "energy_above_hull_meV_per_atom": 102, "magnetic_order": "ferromagnetic", "kind_of_order_is_decided_in_this_method": false}, "notes_on_the_results": {"notes": ["Of the 4.76 that the ions add to the mean permittivity, 0.61 comes from the vibration at 82 cm⁻¹ (kinetic energy 66% Ba, 14% F and 12% Cu), 0.59 from that at 145 cm⁻¹ (62% Cu and 34% F) and 0.45 from that at 222 cm⁻¹ (63% F and 34% Zn). The lowest vibration that adds 0.1 or more is at 58 cm⁻¹ (48% Ba, 29% F and 16% Cu), and adds 0.23. The polar vibrations' mean frequency, weighted by what each adds and taken over inverse squares, is 130 cm⁻¹.", "The lowest optical vibration's kinetic energy is 48% Ba, 29% F and 16% Cu, and the highest one's 83% F and 16% Cu.", "Where the gap without exact exchange is narrow or closed, as it is here, HSE06's electronic permittivity can be far off.", "The structure's symmetry forbids piezoelectricity.", "For comparison, the crystal was relaxed again and calculated wholly in PBEsol, with a U of 7 eV on Cu. Its volume there is 0.2% smaller. Its gap on the k-mesh is then 2.80 eV. That gives a mean electronic permittivity of 2.46 and a static one of 7.85, with the lowest vibration at 58 cm⁻¹. That relaxation, and any run in PBEsol with phonons or Berry phases, count in this record's times, but not in its values.", "The remaining notes are on the crystal's structure and ground state.", "The magnetic order is undecided, since the lowest states are too close to rank with confidence.", "Without a U, the gap in r²SCAN of a compound with moments on an open d shell can be several times too narrow."]}, "run_times": {"this_property": ["r²SCAN finite-difference Γ-point phonons with their ground state (12 atoms, 126 k-points, spin-polarised): 11 min on 16 vCPUs (Intel Xeon).", "r²SCAN single point with Berry-phase polarisation, 37 runs (12 atoms, 320 k-points, spin-polarised): 16 to 79 s each on 16 vCPUs, summing to 24 min.", "HSE06 single point (12 atoms, 60 k-points, spin-polarised): 49 s on 16 vCPUs (Intel Xeon).", "HSE06 DFPT permittivity and Born charges with their ground state (12 atoms, 60 k-points, further k-points of its own for the field's response, spin-polarised): 6.5 min on 32 vCPUs (Intel Xeon).", "PBEsol+U single point, 4 runs (12 atoms, spin-polarised): from 8 s (32 k-points, light settings) to 20 s (60 k-points) on 4 vCPUs (Intel Xeon), summing to 52 s.", "PBEsol+U single point (12 atoms, 224 k-points, spin-polarised): 26 s on 16 vCPUs (Intel Xeon).", "PBEsol+U search for the lowest filling of the orbitals, 2 runs (12 atoms, 18 k-points, spin-polarised, light settings): 8 to 14 s each on 4 vCPUs (Intel Xeon).", "PBEsol+U relaxation (12 atoms, 60 k-points, spin-polarised, 5 steps): 20 s on 16 vCPUs (Intel Xeon).", "PBEsol+U single point with band energies, 3 runs (12 atoms, 224 k-points, spin-polarised): from 9 s (bands at 15 k-points) to 40 s (bands at 178 k-points) on 16 vCPUs, summing to 88 s.", "PBEsol+U DFPT Γ-point phonons, permittivity and Born charges with their ground state (12 atoms, 90 k-points, further k-points of its own for the field's response, spin-polarised): 2.9 min on 16 vCPUs (Intel Xeon).", "Together these used 15 vCPU-hours."]}}